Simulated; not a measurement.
{"formula": "Na2SrCdF6", "space_group": "P2_1/c", "property": "spin–orbit splittings at the band edges", "method": {"name": "r²SCAN with spin–orbit coupling", "program": "dft", "known_error": "In our tests on 11 semiconductors with no atom heavier than tellurium, r²SCAN's split-off energies were typically 5% under the measured ones (in Carrier and Wei, arXiv:cond-mat/0403409), while its gaps are usually too narrow, and its spin splittings have had only one test against measurement (Sakano et al., arXiv:1205.3005)."}, "notes": ["The bands, and so the gap, were made self-consistent with spin–orbit coupling, with no atom moved.", "The crystal has an inversion, which with time reversal keeps every level twofold, so no band's spins are split.", "Coordinates of k are in the reciprocal axes of the conventional cell.", "The remaining notes are on the crystal's structure and ground state.", "The gap of a halide in r²SCAN is typically 25 to 35% too narrow, by our tests."], "structure": {"cell": {"a": 5.861, "b": 6.118, "c": 10.173, "beta": 124.24}, "sites": [["Na", "4e", 0.2274, 0.0435, 0.7233], ["Sr", "2a", 0, 0, 0], ["Cd", "2d", 0.5, 0, 0.5], ["F", "4e", 0.1291, 0.1569, 0.4574], ["F", "4e", 0.2324, 0.6956, 0.4004], ["F", "4e", 0.4017, 0.1055, 0.2618]], "relaxed_in": "r²SCAN", "starting_structure": "a calculated one from the Alexandria database"}, "values": {"r²SCAN_gap_without_the_coupling_eV": 5.42, "r²SCAN_gap_with_the_coupling_eV": 5.41, "valence_top_at": "zone-boundary point k = (0, 0.5, 0.5)", "conduction_bottom_at": "Γ", "valence_spin_splitting_meV": 0, "valence_spin_splitting_coefficient_α_eV_Å": 0, "conduction_spin_splitting_meV": 0, "conduction_spin_splitting_coefficient_α_eV_Å": 0}, "ground_state": {"method": "r²SCAN", "program": "dft", "energy_above_hull_meV_per_atom": 79, "magnetic_order": "none"}, "notes_on_the_results": {"notes": ["Without the coupling, neither edge is a threefold level that lies clear of the other bands, so no split-off energy is given."]}, "run_times": {"this_property": ["r²SCAN+SOC single point with band energies (20 atoms, 36 k-points, with a search for the band edges over many further k-points): 23 s on 16 vCPUs (Intel Xeon)."]}}